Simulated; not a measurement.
{"material": "amorphous SiO₂/largely crystalline HfO₂ with an oxide layer of 50% Tl and 50% Y", "family": "dipole layers between amorphous silica and largely crystalline hafnia", "design": {"dopant": "Y", "codopant": "Tl", "share": 50}, "added_cations_1e14_per_cm2": {"Tl": 3.63, "Y": 3.63}, "method": "Learned potentials made this structure. NEP89 quenched the two films, and PET-MAD relaxed them, and then, with every mass set to 25 u, melted the middle of the stack at 5000 K, held it at 3200 K for 4.5 ps, cooled it to 1400 K in 9 ps and then to 100 K, and relaxed it. r²SCAN at 500 eV (PAW, Γ point, dipole correction) then relaxed it for up to 12 steps, towards 0.12 eV/Å. Atoms tagged 0 stayed where the potentials put them, and those tagged 2 moved as one body. The undoped stacks' and crystalline oxides' values were calculated beforehand in the DFT code, with the same PAW files. A threshold shift is the vacuum step of a blank, which is the same stack with a layer of HfO₂, less this stack's.", "check_against_measurements": "This method missed its check: for six elements, differences between mean shifts were 0.32 V off, where 0.25 was allowed and predicting no change gives 0.44. That supports a large change's direction, and not its size. The other quantities are unchecked. No measured shift was compared for Tl. Measured with Y alone, in other stacks: −0.14 V for 0.1 nm of its oxide, and −0.22 V for 0.7 nm (Zheng et al., IEEE Transactions on Electron Devices, 2022).", "limits": "There is no silicon channel, gate metal or fixed charge, and the layer was put at the interface by hand. The potentials have no explicit long-range electrostatics. PET-MAD's energies favour large dipoles more than r²SCAN's do, so it probably exaggerates differences between layers. The slab's free faces can set its gap. The melt's height is fixed by an assumed volume for each oxide, which the added thickness mostly repeats.", "note": "This is one small glass. Its step scatters from glass to glass by 0.6 to 1.2 V, depending on the layer, so only the mean of many is a prediction. A state's shares are as the DFT code divides it among the atoms, and another division would give other shares.", "zero_of_the_shifts": "The blank only adds HfO₂ to HfO₂, which should shift nothing, yet its vacuum step lies 0.26 ± 0.05 V from that of the stack with no layer, for an unknown cause. So the zero of these shifts is unsure by about that much, and those from the blank were mostly more negative than the measured ones.", "threshold_shift_of_all_cells_V": {"mean": -0.823, "standard_error": 0.08, "cells": 124, "mean_from_the_stack_with_no_layer": -0.56}, "r2SCAN": {"vacuum_step_hafnia_less_silica_eV": -1.319, "slab_gap_eV": 3.163, "highest_filled_state_shares": {"O": 0.56, "Si": 0.02, "Hf": 0.01, "Tl": 0.41, "Y": 0.01}, "lowest_empty_state_shares": {"O": 0.39, "Si": 0.0, "Hf": 0.61, "Tl": 0.0, "Y": 0.0}, "threshold_shift_V": -0.23, "largest_force_left_eV_per_angstrom": 0.086, "dopants": {"Tl": {"effective_coordination_number": 3.09, "oxygen_bond_angstrom": 2.602, "share_of_its_oxygens_on_Si": 0.87, "share_of_its_oxygens_on_Hf": 0.13}, "Y": {"effective_coordination_number": 5.11, "oxygen_bond_angstrom": 2.24, "share_of_its_oxygens_on_Si": 0.48, "share_of_its_oxygens_on_Hf": 0.67}}, "Si_O_Si_bridges": 42, "oxygens_on_one_Si": 12, "O_O_bonds": 0}, "structure_from_the_learned_potentials": {"cell_angstrom": [10.5, 10.5, 29.0], "elements": "O O Si O O O O O O O Si O O O Si Si O O Si Si O O Si Si O O Si O Si Si O Si Si Si Si Si O Si Si O Si O Si O O O O O Si O O O O O O Si O O O O O O O Si O O Si O O O O O Hf O O Hf O O O O O Hf Hf Hf O Hf O O O O Hf O O O Hf O O Hf Hf O O O O O O O Hf O O O Hf Hf Hf O O O O O O O O Hf O O O Hf Hf Hf O Hf O Hf O O Hf O O O O Hf Hf Hf O O O O O Tl Y O Tl Tl O O Tl Y O O Y Y", "tags": "0101110100101101000010010111110001110000000001010000111101111101111110002112122122111122222122111122112112122111211221212211211212222112112212211111111111111111", "positions_angstrom": [[8.918, 8.432, 8.327], [3.162, 0.256, 12.093], [9.775, 1.052, 7.094], [9.576, 8.217, 10.856], [7.751, 10.056, 10.105], [5.529, 0.696, 11.002], [4.837, 8.443, 7.925], [5.828, 5.985, 16.096], [6.283, 1.078, 8.541], [0.777, 1.049, 6.506], [5.292, 7.79, 13.254], [5.702, 6.305, 5.497], [0.757, 0.181, 10.826], [4.845, 6.579, 9.89], [7.134, 6.383, 6.369], [1.59, 10.201, 12.177], [3.78, 4.45, 5.242], [2.109, 9.531, 5.382], [1.842, 8.138, 6.223], [5.511, 2.351, 7.896], [6.675, 7.752, 14.185], [2.535, 3.349, 7.196], [4.111, 5.93, 5.893], [7.975, 3.831, 10.457], [6.579, 3.515, 7.673], [7.196, 7.49, 10.381], [0.549, 1.43, 9.844], [2.051, 3.538, 12.418], [7.085, 6.521, 15.178], [8.366, 8.549, 9.899], [4.159, 5.885, 7.517], [8.142, 3.76, 7.395], [2.794, 3.078, 8.765], [9.408, 2.837, 15.995], [1.269, 4.022, 11.119], [8.835, 4.508, 13.545], [8.94, 2.442, 6.794], [2.239, 0.499, 6.08], [9.228, 8.556, 6.737], [8.087, 7.658, 5.967], [5.133, 6.892, 8.36], [8.111, 5.044, 6.37], [3.501, 2.99, 5.931], [4.367, 2.756, 8.964], [4.866, 2.257, 6.421], [0.184, 2.84, 10.6], [2.849, 6.98, 5.574], [6.707, 4.854, 10.504], [3.508, 9.333, 8.255], [3.264, 0.193, 7.361], [6.653, 6.576, 7.912], [2.259, 8.384, 7.792], [5.148, 8.957, 12.122], [0.645, 5.507, 11.261], [8.688, 4.16, 16.72], [4.369, 10.097, 11.257], [0.204, 7.961, 6.28], [2.26, 4.222, 9.76], [7.58, 2.251, 10.493], [5.549, 6.437, 12.342], [4.073, 7.883, 14.28], [0.912, 0.47, 13.411], [8.663, 4.085, 8.906], [6.826, 0.876, 10.058], [3.685, 9.63, 9.832], [8.62, 4.152, 11.945], [6.145, 6.334, 10.837], [1.964, 1.731, 9.121], [9.983, 5.558, 13.794], [9.102, 10.183, 6.485], [2.8, 1.732, 5.149], [9.939, 0.973, 8.714], [10.31, 7.953, 23.425], [5.216, 2.103, 16.776], [9.923, 9.873, 17.9], [6.809, 2.706, 23.427], [1.588, 5.11, 20.238], [1.562, 3.999, 23.799], [3.309, 1.23, 22.037], [4.988, 10.361, 20.218], [10.308, 9.205, 21.841], [3.31, 2.704, 23.425], [5.215, 1.009, 18.41], [10.23, 8.809, 19.744], [7.067, 1.993, 19.024], [5.151, 6.378, 18.359], [8.56, 1.56, 23.851], [3.309, 6.481, 22.039], [6.811, 6.48, 22.039], [8.558, 9.249, 23.799], [8.56, 5.368, 22.326], [5.079, 5.159, 20.171], [10.31, 6.483, 22.035], [1.558, 1.558, 23.849], [10.372, 8.458, 16.21], [6.717, 10.042, 18.158], [3.476, 10.412, 18.007], [0.024, 3.703, 19.693], [3.31, 7.954, 23.426], [5.059, 1.558, 23.851], [1.519, 10.286, 20.055], [9.881, 8.526, 14.37], [10.309, 1.232, 22.038], [8.282, 1.697, 16.419], [6.525, 4.682, 18.098], [5.06, 6.808, 23.851], [1.62, 6.391, 18.21], [6.809, 9.204, 21.842], [10.309, 3.955, 21.845], [3.33, 5.152, 18.141], [6.918, 8.722, 19.786], [8.435, 0.757, 18.266], [6.811, 7.953, 23.426], [8.641, 7.732, 20.222], [7.015, 7.16, 18.411], [5.055, 3.999, 23.8], [8.556, 4.0, 23.801], [0.386, 2.368, 16.337], [6.81, 1.231, 22.039], [8.561, 10.279, 20.157], [8.562, 6.808, 23.851], [5.059, 0.118, 22.326], [1.619, 7.798, 19.636], [1.829, 2.694, 19.208], [3.309, 3.954, 21.841], [3.268, 3.922, 19.74], [6.62, 3.71, 19.813], [1.558, 0.119, 22.324], [4.77, 2.608, 19.635], [5.059, 5.369, 22.327], [5.059, 9.248, 23.799], [8.558, 0.119, 22.326], [6.809, 3.953, 21.843], [0.119, 4.962, 18.164], [3.34, 9.092, 19.65], [1.558, 9.249, 23.797], [1.343, 9.842, 16.233], [8.554, 4.664, 19.902], [3.31, 9.203, 21.842], [10.31, 2.704, 23.427], [8.645, 5.873, 17.956], [1.559, 5.369, 22.327], [1.558, 6.808, 23.851], [5.045, 7.814, 19.873], [7.419, 5.098, 14.294], [10.092, 7.362, 18.09], [9.867, 1.996, 18.94], [2.392, 5.257, 14.029], [1.255, 0.938, 17.894], [1.654, 8.61, 12.282], [2.4, 1.956, 14.345], [0.541, 6.285, 8.977], [3.585, 7.699, 17.883], [9.069, 3.103, 14.385], [9.005, 0.215, 13.348], [3.129, 8.706, 16.016], [1.475, 7.186, 16.313], [8.376, 6.88, 16.128], [10.494, 7.315, 12.541], [6.526, 3.647, 16.184]]}, "structure_after_r2SCAN": {"cell_angstrom": [10.5, 10.5, 29.0], "elements": "O O Si O O O O O O O Si O O O Si Si O O Si Si O O Si Si O O Si O Si Si O Si Si Si Si Si O Si Si O Si O Si O O O O O Si O O O O O O Si O O O O O O O Si O O Si O O O O O Hf O O Hf O O O O O Hf Hf Hf O Hf O O O O Hf O O O Hf O O Hf Hf O O O O O O O Hf O O O Hf Hf Hf O O O O O O O O Hf O O O Hf Hf Hf O Hf O Hf O O Hf O O O O Hf Hf Hf O O O O O Tl Y O Tl Tl O O Tl Y O O Y Y", "tags": "0101110100101101000010010111110001110000000001010000111101111101111110002112122122111122222122111122112112122111211221212211211212222112112212211111111111111111", "positions_angstrom": [[8.918, 8.432, 8.327], [3.187, 0.265, 12.102], [9.775, 1.052, 7.094], [9.613, 8.298, 10.838], [7.694, 10.015, 10.086], [5.52, 0.733, 11.0], [4.837, 8.443, 7.925], [5.821, 5.895, 15.826], [6.283, 1.078, 8.541], [0.777, 1.049, 6.506], [5.338, 7.772, 13.14], [5.702, 6.305, 5.497], [0.803, 0.156, 10.786], [4.861, 6.597, 9.892], [7.134, 6.383, 6.369], [1.605, 10.223, 12.166], [3.78, 4.45, 5.242], [2.109, 9.531, 5.382], [1.842, 8.138, 6.223], [5.511, 2.351, 7.896], [6.716, 7.768, 14.064], [2.535, 3.349, 7.196], [4.111, 5.93, 5.893], [7.963, 3.809, 10.414], [6.579, 3.515, 7.673], [7.278, 7.403, 10.376], [0.566, 1.416, 9.828], [2.038, 3.558, 12.369], [7.104, 6.468, 14.976], [8.378, 8.54, 9.892], [4.159, 5.885, 7.517], [8.142, 3.76, 7.395], [2.794, 3.078, 8.765], [9.428, 2.732, 15.763], [1.258, 4.025, 11.072], [8.919, 4.504, 13.41], [8.94, 2.442, 6.794], [2.239, 0.499, 6.08], [9.228, 8.556, 6.737], [8.087, 7.658, 5.967], [5.133, 6.892, 8.36], [8.111, 5.044, 6.37], [3.501, 2.99, 5.931], [4.367, 2.756, 8.964], [4.866, 2.257, 6.421], [0.192, 2.825, 10.57], [2.849, 6.98, 5.574], [6.656, 4.779, 10.456], [3.508, 9.333, 8.255], [3.264, 0.193, 7.361], [6.653, 6.576, 7.912], [2.259, 8.384, 7.792], [5.19, 8.946, 12.027], [0.618, 5.506, 11.129], [8.66, 4.014, 16.501], [4.377, 10.111, 11.234], [0.204, 7.961, 6.28], [2.265, 4.233, 9.734], [7.606, 2.223, 10.488], [5.585, 6.388, 12.294], [4.095, 7.809, 14.124], [0.894, 0.551, 13.336], [8.663, 4.085, 8.906], [6.82, 0.866, 10.054], [3.674, 9.646, 9.826], [8.685, 4.209, 11.816], [6.175, 6.284, 10.793], [1.978, 1.727, 9.109], [10.078, 5.525, 13.712], [9.102, 10.183, 6.485], [2.8, 1.732, 5.149], [9.939, 0.973, 8.714], [10.305, 7.731, 23.086], [5.315, 1.898, 16.429], [9.908, 9.699, 17.606], [6.805, 2.483, 23.089], [1.592, 4.931, 19.908], [1.558, 3.776, 23.461], [3.305, 1.008, 21.699], [5.006, 10.159, 19.879], [10.303, 8.982, 21.503], [3.305, 2.482, 23.087], [5.224, 0.826, 18.066], [10.224, 8.616, 19.427], [7.064, 1.778, 18.752], [5.127, 6.191, 18.028], [8.555, 1.337, 23.513], [3.305, 6.259, 21.701], [6.806, 6.258, 21.701], [8.553, 9.026, 23.461], [8.555, 5.146, 21.988], [5.061, 4.964, 19.845], [10.306, 6.26, 21.697], [1.554, 1.335, 23.511], [10.361, 8.332, 15.948], [6.718, 9.848, 17.811], [3.481, 10.238, 17.676], [0.024, 3.527, 19.357], [3.305, 7.732, 23.088], [5.055, 1.336, 23.512], [1.517, 10.104, 19.732], [9.791, 8.49, 14.145], [10.304, 1.009, 21.7], [8.341, 1.539, 16.122], [6.464, 4.48, 17.763], [5.056, 6.586, 23.513], [1.629, 6.24, 17.882], [6.804, 8.981, 21.504], [10.304, 3.733, 21.506], [3.317, 4.968, 17.792], [6.894, 8.537, 19.448], [8.421, 0.575, 17.944], [6.806, 7.731, 23.088], [8.637, 7.51, 19.853], [6.98, 6.967, 18.116], [5.051, 3.776, 23.462], [8.552, 3.778, 23.463], [0.416, 2.299, 16.104], [6.805, 1.009, 21.701], [8.549, 10.068, 19.832], [8.557, 6.585, 23.513], [5.055, -0.105, 21.988], [1.627, 7.617, 19.34], [1.814, 2.524, 18.894], [3.305, 3.732, 21.503], [3.26, 3.749, 19.398], [6.6, 3.518, 19.466], [1.554, -0.104, 21.986], [4.749, 2.426, 19.256], [5.055, 5.146, 21.989], [5.054, 9.026, 23.461], [8.554, -0.103, 21.988], [6.805, 3.731, 21.505], [0.126, 4.808, 17.853], [3.342, 8.903, 19.326], [1.553, 9.026, 23.459], [1.309, 9.736, 15.956], [8.537, 4.487, 19.585], [3.305, 8.98, 21.504], [10.305, 2.482, 23.089], [8.662, 5.748, 17.727], [1.554, 5.146, 21.989], [1.554, 6.586, 23.513], [5.026, 7.621, 19.556], [7.475, 5.085, 14.074], [10.138, 7.2, 17.802], [9.849, 1.81, 18.643], [2.612, 5.276, 13.964], [1.23, 0.781, 17.617], [1.7, 8.637, 12.324], [2.41, 2.004, 14.279], [0.463, 6.113, 8.803], [3.55, 7.53, 17.593], [9.098, 3.056, 14.169], [8.981, 0.176, 13.152], [3.12, 8.673, 15.792], [1.48, 7.08, 15.998], [8.394, 6.781, 15.924], [10.563, 7.288, 12.421], [6.524, 3.515, 15.822]]}, "run_times": ["melt and quench of 2 cells with the learned potential PET-MAD, 64 runs (160 atoms): 2,143 to 5,660 s each on 4 vCPUs (AMD EPYC, Intel Xeon).", "r²SCAN relaxation, 124 runs (160 atoms): 97 to 1,588 s each on 16 vCPUs (AMD EPYC, Intel Xeon).", "HSE06 single point, 4 runs (160 atoms): 531 to 1,010 s each on 16 vCPUs (AMD EPYC, Intel Xeon)."]}